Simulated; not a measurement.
{"formula": "K", "space_group": "Im-3m", "property": "the elastic constants, and the bulk, shear and Young's moduli, in a hybrid", "method": {"name": "small strains in a hybrid, starting from the crystal as relaxed in PBE0", "program": "dft", "run_in": "PBE0", "as_run": ["There are no reliable elastic constants in PBE0. The stiffness against some strain depends too strongly on the k-mesh. With 1,000 k-points on the coarse mesh in place of 729, some strain costs next to nothing, or lowers the energy."], "in_general": "The crystal is strained slightly along each independent direction, in the hybrid that relaxed it and its own magnetic order. Each cell's atoms are relaxed on a coarse k-mesh, and r²SCAN's change of stress on a fine one corrects for that, except in a magnetic or correlated insulator, or where a strain nearly closes r²SCAN's gap. The moduli are Hill's means at 0 K. The DFT code relaxes the crystal and each strained cell's atoms, and gives the stresses. Our own scripts combine them and fit the constants.", "caveats": ["Those differ slightly, which adds to the error of any difference between the runs, and can by itself fail a check."]}, "caution": "Some of these results are doubtful; see the notes after them.", "values": {"bulk_modulus_in_GPa": null, "shear_modulus_in_GPa": null, "Young's_modulus_in_GPa": null}, "structure": {"cell": {"a": 5.329}, "sites": [["K", "2a", 0, 0, 0]], "relaxed_in": "PBE0", "starting_structure": "a measured one from the Crystallography Open Database"}, "notes_on_the_results": {"notes": ["There are no reliable elastic constants in PBE0. The stiffness against some strain depends too strongly on the k-mesh. With 1,000 k-points on the coarse mesh in place of 729, some strain costs next to nothing, or lowers the energy.", "A linear fit to the stresses all the same gives, in GPa, C₁₁ = 4.2, C₁₂ = 3.2, C₄₄ = 3.1 (atoms relaxed under strains of about 2%). Hill's mean of those gives a bulk modulus of 3.5 GPa and a shear modulus of 1.5 GPa. These numbers may be far off, and don't count as results."]}, "run_times": {"this_calculation": ["r²SCAN relaxation in a fixed cell for the elastic constants (1 atom, 18×18×18 k-mesh, 1 step): 3 s on 4 vCPUs (AMD EPYC).", "r²SCAN relaxation in a fixed cell for the elastic constants, 2 runs (1 atom, 18×18×18 k-mesh, 1 step): 4 to 6 s each on 16 vCPUs (AMD EPYC).", "PBE0 relaxation in a fixed cell for the elastic constants, 2 runs (1 atom, 9×9×9 k-mesh, 1 step): 22 to 27 s each on 16 vCPUs (AMD EPYC).", "r²SCAN single point for the elastic constants, 4 runs (1 atom): from 3 s (9×9×9 k-mesh) to 4 s (10×10×10 k-mesh) on 4 vCPUs (AMD EPYC), summing to 15 s.", "r²SCAN single point for the elastic constants, 2 runs (1 atom, 18×18×18 k-mesh): 7 s each on 4 vCPUs (AMD EPYC).", "PBE0 single point for the elastic constants, 2 runs (1 atom, 10×10×10 k-mesh): 31 to 71 s each on 16 vCPUs (Intel Xeon).", "Together these used 45 vCPU-minutes."]}}